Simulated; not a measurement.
{"formula": "Zn3P2S8", "space_group": "P-4n2", "property": "point defect", "of": {"defect": "S on Zn's site", "site": ["Zn", "4h", 0, 0.5, 0.0154]}, "method": {"name": "DD-RSH-CAM supercell at one k-point, with the atoms held where r²SCAN left them after a search in PBEsol, and corrected for its size", "program": "VASP 6.6.1, with our DFT code for the band gap and the permittivities, and pydefect 0.10.1 for the correction"}, "notes": ["The remaining notes are on the crystal's structure and ground state.", "The gap in r²SCAN is typically 20 to 30% too narrow, by our tests."], "caution": "Some of these results are doubtful; see the notes after them.", "values": {"host_band_gap_eV": 4.06, "stable_charges": [1, 0, -1, -2], "transition_levels": [{"charges": "+1/0", "above_valence_band_eV": 0.45, "below_conduction_band_eV": 3.61}, {"charges": "0/-1", "above_valence_band_eV": 1.99, "below_conduction_band_eV": 2.07}, {"charges": "-1/-2", "above_valence_band_eV": 2.25, "below_conduction_band_eV": 1.81}]}, "structure": {"cell": {"a": 7.833, "c": 9.096}, "sites": [["Zn", "2a", 0, 0, 0], ["Zn", "4h", 0, 0.5, 0.0154], ["P", "4f", 0.2423, 0.2577, 0.25], ["S", "8i", 0.0235, 0.7485, 0.8622], ["S", "8i", 0.0312, 0.237, 0.3749]], "relaxed_in": "r²SCAN", "starting_structure": "a measured one from the Crystallography Open Database"}, "ground_state": {"method": "r²SCAN", "program": "our DFT code", "energy_above_hull_meV_per_atom": 0, "magnetic_order": "none"}, "notes_on_the_results": {"notes": ["Charges from +4 to −2 were calculated, in a supercell of 52 atoms whose images lie 11.1 Å apart. There, at one mean-value k-point, away from Γ, VASP relaxed 28 defect structures with PBEsol, and then, with r²SCAN, the best at each charge that the defect held. A relaxation stops, often at its first step in the second functional, once it is predicted to gain under 4 meV more in the first or 8 meV in the second, and that gain is counted. One that runs out of steps may have up to 50 meV left. The size correction (after Kumagai and Oba) uses a static permittivity of 8.0 to 9.2 by axis. Of two sites it is on the one that is lowest at a charge of +4, by 0.84 eV in PBEsol. Its other charges were started only there, and on another site its levels may differ.", "VASP then ran DD-RSH-CAM on five of the defect's structures and on the perfect cell, with the atoms held. Those are the states that were stable in r²SCAN or might become so, and the hybrid hasn't tested any other charge. The valence-band top is the perfect cell's highest level, moved by r²SCAN's step from its k-point to the true top, and the gap of 4.1 eV is DD-RSH-CAM's by our DFT code. DD-RSH-CAM's share of exact exchange falls from 100% at short range to 19% at long range, which is the inverse of the crystal's electronic permittivity, and is half way between at 0.4 Å.", "As the Fermi level rises through the gap, the defect's charge goes from +1 to 0, then −1, then −2. (+1/0) lies 0.45 eV above the valence-band top and 3.61 eV below the conduction-band bottom. (0/−1) lies 1.99 eV above the valence-band top and 2.07 eV below the conduction-band bottom. (−1/−2) lies 2.25 eV above the valence-band top and 1.81 eV below the conduction-band bottom.", "Counting from the valence-band top, the study from r²SCAN's energies, in HSE06's gap of 3.5 eV, has (+1/0) at 0.35 eV; (0/−1) at 1.52 eV; (−1/−2) at 1.93 eV. That puts (+1/0) 3.10 eV, (0/−1) 1.94 eV and (−1/−2) 1.52 eV below HSE06's conduction-band bottom. Not all of that study's levels are settled.", "At a charge of +1, with one unpaired electron and 75% of the atoms' spin on three S, it has 2 S at 2.06 Å, where Zn had 4 S at 2.30 to 2.40 Å (of which 2 S are now 2.94 to 3.00 Å away), and lies 0.4 Å off the site. At a charge of 0, it has 2 S at 2.08 Å, where Zn had 4 S at 2.30 to 2.40 Å (of which 2 S are now 2.81 to 3.24 Å away), and lies 1.0 Å off the site, and 3 S atoms have moved 0.6 to 0.7 Å off their sites. At a charge of −1, with one unpaired electron and 77% of the atoms' spin on two S, it has 1 S at 1.95 Å, where Zn had 4 S at 2.30 to 2.40 Å (of which 3 S are now 3.42 to 4.45 Å away), and lies 2.5 Å off the site, and one Zn atom has moved 1.4 Å towards the defect's site. At a charge of −2, it has 1 S at 2.01 Å and 1 Zn at 2.26 Å, where Zn had 4 S at 2.30 to 2.40 Å (of which 3 S are now 2.87 to 3.66 Å away), and lies 1.5 Å off the site, and one Zn atom has moved 2.3 Å towards the defect's site.", "At a charge of +2, DD-RSH-CAM leaves a force of 0.8 eV/Å, net of any in the perfect cell, on an atom of a localised state that misses being stable by 0.16 eV, so that state might gain up to some tenths of an eV by relaxing.", "Not every starting structure settled in the search for a distortion that traps a hole at a charge of −2, so a lower state at a charge of −1 may have been missed.", "At a charge of −1 it has moved so far that it is really an interstitial beside a vacancy. Only the nearest neighbours are listed, so longer bonds may be left out."], "on_the_method": {"known_error": "This sort of defect wasn't checked systematically, but donors' levels deeper than 0.1 eV were 0.4 eV from measured ones on average, and anion vacancies' 0.2 eV."}}, "run_times": {"this_property": ["Our DFT code, r²SCAN DFPT permittivity and Born charges with their ground state (26 atoms, 36 k-points, further k-points of its own for the field's response): 21 s on 16 vCPUs (AMD EPYC).", "Our DFT code, RPA@r²SCAN dielectric matrix at one q-point with its ground state (26 atoms, 1 k-point, 2,328 empty bands, 100 eV screening cutoff): 56 s on 16 vCPUs (AMD EPYC).", "Our DFT code, DD-RSH-CAM single point (26 atoms, 3×3×3 k-mesh): 1.8 min on 16 vCPUs (AMD EPYC).", "Our DFT code, DD-RSH-CAM's screened stand-in single point with band energies (26 atoms, 3×3×3 k-mesh, bands at 1 k-point): 3.4 min on 16 vCPUs (AMD EPYC).", "Our DFT code, r²SCAN single point (26 atoms, 3×3×3 k-mesh): 17 s on 4 vCPUs (AMD EPYC).", "Our DFT code, HSE06 single point with band energies (26 atoms, 3×3×3 k-mesh, bands at 1 k-point): 2.6 min on 16 vCPUs (AMD EPYC).", "Our DFT code, r²SCAN single point with band energies (26 atoms, 32 k-points, bands at 4 k-points): 17 s on 4 vCPUs (AMD EPYC).", "Our DFT code, r²SCAN DFPT Γ-point phonons, permittivity and Born charges with their ground state (26 atoms, 36 k-points, further k-points of its own for the field's response): 1.7 min on 16 vCPUs (AMD EPYC).", "pydefect, finite-size charge corrections, 36 runs: 2 to 4 s each on 4 vCPUs, summing to 84 s.", "Its runs, timed or not, include those on the perfect crystal, and the semilocal search for the defect's structures."]}}